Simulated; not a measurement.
{"formula": "AgCuZnSiTe4", "space_group": "I-4", "property": "infrared spectrum", "method": {"name": "r²SCAN+rVV10, from the harmonic vibrations at Γ and the Born charges, with the response to a field in r²SCAN", "program": "dft", "known_error": "In our tests of r²SCAN on 200 measured infrared and Raman lines of 41 crystals, half of the frequencies were within 1.6% and nine in ten within 7%, soft ones worst, but no intensity was compared with a measurement."}, "notes": ["By symmetry, the optical modes are 3A, seen in Raman spectra alone; and 6B + 6E, seen in both Raman and infrared spectra.", "Only a few kinds of bond are examined in naming a mode's motion, so it may also stretch others.", "The lines are at their harmonic, transverse frequencies. Stability away from Γ wasn't calculated. Intensities are areas, averaged over directions and for a mole of the formula as it's written. A relative one has the largest as 100, and is null where symmetry forbids the line. Brackets give the direction of the field that is absorbed. Only the main shares of the kinetic energy are given.", "The remaining notes are on the crystal's structure and ground state.", "The ground state's two gaps alone don't show whether spin–orbit coupling has inverted the bands.", "r²SCAN+rVV10 puts Cu's and Ag's filled d levels too high, so such a compound's gap is typically 0.6 to 1.1 eV too narrow, and can close.", "With spin–orbit coupling a gap in r²SCAN+rVV10 is usually too narrow, unless the bands are inverted, so it needn't be nearer the real one than the gap without."], "caution": "Some of these results are doubtful; see the notes after them.", "values": {"infrared_active_lines": 12, "strongest_line_cm-1": 321, "its_intensity_km_per_mol": 493, "total_intensity_km_per_mol": 1117, "highest_polar_longitudinal_frequency_cm-1": 351, "lines": [{"frequency_cm-1": 41, "symmetry": "E (⊥ c)", "relative_intensity": 0, "raman_active": true, "kinetic_energy": "Te 51%, Ag 27%, Zn 17%"}, {"frequency_cm-1": 53, "symmetry": "B (∥ c)", "relative_intensity": 0, "raman_active": true, "kinetic_energy": "Ag 44%, Te 36%, Cu 20%"}, {"frequency_cm-1": 76, "symmetry": "E (⊥ c)", "relative_intensity": 2, "raman_active": true, "kinetic_energy": "Te 55%, Cu 24%"}, {"frequency_cm-1": 80, "symmetry": "B (∥ c)", "relative_intensity": 0, "raman_active": true, "kinetic_energy": "Te 57%, Zn 35%"}, {"frequency_cm-1": 131, "symmetry": "A", "relative_intensity": null, "raman_active": true, "kinetic_energy": "Te 100%"}, {"frequency_cm-1": 137, "symmetry": "A", "relative_intensity": null, "raman_active": true, "kinetic_energy": "Te 100%"}, {"frequency_cm-1": 137, "symmetry": "B (∥ c)", "relative_intensity": 5, "raman_active": true, "kinetic_energy": "Ag 37%, Te 34%, Cu 28%"}, {"frequency_cm-1": 137, "symmetry": "E (⊥ c)", "relative_intensity": 17, "raman_active": true, "kinetic_energy": "Ag 36%, Te 32%, Zn 21%"}, {"frequency_cm-1": 150, "symmetry": "A", "relative_intensity": null, "raman_active": true, "kinetic_energy": "Te 100%"}, {"frequency_cm-1": 158, "symmetry": "E (⊥ c)", "relative_intensity": 38, "raman_active": true, "kinetic_energy": "Zn 43%, Te 42%"}, {"frequency_cm-1": 172, "symmetry": "E (⊥ c)", "relative_intensity": 16, "raman_active": true, "kinetic_energy": "Cu 50%, Te 43%", "motion": "stretches Cu–Te"}, {"frequency_cm-1": 173, "symmetry": "B (∥ c)", "relative_intensity": 5, "raman_active": true, "kinetic_energy": "Zn 51%, Te 47%"}, {"frequency_cm-1": 187, "symmetry": "B (∥ c)", "relative_intensity": 1, "raman_active": true, "kinetic_energy": "Te 52%, Cu 43%", "motion": "stretches Cu–Te"}, {"frequency_cm-1": 321, "symmetry": "E (⊥ c)", "relative_intensity": 100, "raman_active": true, "kinetic_energy": "Si 89%", "motion": "stretches Si–Te"}, {"frequency_cm-1": 345, "symmetry": "B (∥ c)", "relative_intensity": 41, "raman_active": true, "kinetic_energy": "Si 88%", "motion": "stretches Si–Te"}]}, "structure": {"cell": {"a": 6.038, "c": 12.176}, "sites": [["Ag", "2a", 0, 0, 0], ["Cu", "2b", 0, 0, 0.5], ["Zn", "2c", 0, 0.5, 0.25], ["Si", "2d", 0, 0.5, 0.75], ["Te", "8g", 0.228, 0.2461, 0.6266]], "relaxed_in": "r²SCAN+rVV10", "starting_structure": "a calculated one from the Open Quantum Materials Database"}, "ground_state": {"method": "r²SCAN+rVV10", "program": "dft", "energy_above_hull_meV_per_atom": 28, "magnetic_order": "none"}, "notes_on_the_results": {"notes": ["The Born charges, as means over directions and each element's atoms, are 0.96 for Ag, 0.79 for Cu, 2.24 for Zn, 2.31 for Si and −1.57 for Te. A line's dipole needn't follow from the mean Born charges, since their principal values run from 1.57 to 2.58 for Zn and from −2.50 to −0.89 for Te.", "Spin–orbit coupling may invert the bands, and these values, which leave it out, could then be far off."]}, "run_times": {"this_property": ["r²SCAN+rVV10 finite-difference Γ-point phonons with their ground state (8 atoms, 200 k-points): 1.8 min on 16 vCPUs (AMD EPYC).", "r²SCAN DFPT permittivity and Born charges with their ground state (8 atoms, 200 k-points, further k-points of its own for the field's response): 10 min on 16 vCPUs (Intel Xeon).", "Together these used 3.2 vCPU-hours."]}}